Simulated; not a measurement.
{"formula": "Ca5AgO6", "space_group": "C2/m", "property": "refractive index and optical absorption", "method": {"name": "r²SCAN by independent particles, moved to HSE06's gap, without excitons, local fields, phonons or spin–orbit coupling", "program": "dft", "known_error": "We have no test on magnets, and in our tests on 54 other crystals with direct gaps over 1.2 eV, it missed the refractive index measured below the gap by 3% on average."}, "notes": ["The onsets share the error of HSE06's gap. We have no test on such magnets, and in our tests on 44 magnetic insulators of 3d metals HSE06 missed the measured gap by 0.7 eV on average.", "The remaining notes are on the crystal's structure and ground state.", "r²SCAN can choose the wrong magnetic order, or give one to a crystal that really has none."], "caution": "Some of these results are doubtful; see the notes after them.", "structure": {"cell": {"a": 5.944, "b": 9.978, "c": 5.945, "beta": 112.01}, "sites": [["Ag", "2a", 0, 0, 0], ["Ca", "2d", 0, 0.5, 0.5], ["Ca", "4g", 0, 0.3359, 0], ["Ca", "4h", 0, 0.1619, 0.5], ["O", "4i", 0.2662, 0, 0.7306], ["O", "8j", 0.2445, 0.1669, 0.2465]], "relaxed_in": "r²SCAN", "starting_structure": "a calculated one from the Alexandria database"}, "values": {"refractive_index_at_long_wavelengths": 2.1, "electronic_permittivity": 4.42, "refractive_index_at_589_nm": 2.19, "refractive_index_at_589_nm_by_polarisation": {"at 26° from c": 1.86, "at 48° from a": 2.29, "along b": 2.37}, "birefringence_at_long_wavelengths": 0.343, "birefringence_at_589_nm": 0.514, "abbe_number": null, "onset_of_direct_absorption_at_1_per_μm_eV": 1.69, "onset_above_band_gap_eV": 0.04, "onset_of_direct_absorption_at_10_per_μm_eV": 1.94, "direct_absorption_at_589_nm_per_μm": 1.5, "efficiency_of_an_ideal_solar_cell_0.5_μm_thick_by_direct_absorption_percent": 20.7}, "ground_state": {"method": "r²SCAN", "program": "dft", "energy_above_hull_meV_per_atom": 40, "magnetic_order": "antiferromagnetic"}, "notes_on_the_results": {"notes": ["Every transition is moved up by 1.04 eV, which makes the least direct gap 1.69 eV, as in HSE06. The band gap in HSE06 is 1.65 eV, and without phonons nothing is absorbed between the two.", "The transition across r²SCAN's least direct gap is forbidden or nearly so: its Kane energy 2|p|²/m is under 0.01 eV. No transition at that point up to 3.0 eV higher has a mean Kane energy of 1 eV.", "The polarisations' onsets lie close together: their spread, from where one reaches 1 per μm to where all do, is 0.02 eV.", "Up to 9 eV, the mean ε₂, smoothed, has peaks of 1.1 at 2.0 eV, 3.8 at 2.8 eV, 2.7 at 3.9 eV and 4.1 at 7.7 eV.", "Light of 589 nm lies above the direct gap, so the index there is the real part of a complex one, which we haven't tested and which can change fast with the wavelength. The mean index doesn't rise from 656 nm to 486, where it is 2.50 and 2.43, so it has no Abbe number.", "Sunlight (AM1.5G) offers 24.0 mA/cm² above the band gap of 1.65 eV, of which a film 500 nm thick on a mirror, with no reflection at its front, absorbs 16.7. With only the radiative loss of a perfect absorber with that gap, a film's efficiency would be 20.7%. That is as uncertain as the absorption near the edge.", "The shift exceeds the gap that it corrects, so the strength of the absorption near the edge is uncertain. Where that absorption is strong, the index is uncertain too, even at long wavelengths. In a magnet one shift for all transitions is crude, and those within an ion's own shell, which colour many such crystals, are missing.", "The remaining notes are on the crystal's structure and ground state.", "Without a U, the gap in r²SCAN of a compound with moments on an open d shell can be several times too narrow."]}, "run_times": {"this_property": ["HSE06 single point with band energies (24 atoms, 30 k-points, bands at 8 k-points, spin-polarised): 85 s on 16 vCPUs (AMD EPYC).", "r²SCAN single point with independent-particle optics, 2 runs (24 atoms, 147 k-points, spin-polarised): 54 s (1 k-point for the optics, 81 empty bands) and 20 min (121 empty bands) on 16 vCPUs (AMD EPYC).", "Together these used 5.9 vCPU-hours."]}}